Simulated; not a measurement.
{"formula": "CsW3Br3Cl4", "space_group": "P-31c", "property": "refractive index and optical absorption", "method": {"name": "r²SCAN+U+rVV10 by independent particles, moved to HSE06's gap, without excitons, local fields, phonons or spin–orbit coupling", "program": "dft", "known_error": "In our tests on 54 crystals with direct gaps over 1.2 eV, it missed the refractive index measured below the gap by 3% on average, while Abbe numbers were about a quarter too high, and absorption near the edge was often only half the measured."}, "notes": ["If p, d or f levels of W form a band edge, spin–orbit coupling mixes them, which can brighten a weak or forbidden transition, though not one that parity forbids.", "The onsets share the error of HSE06's gap. We have no test on such crystals, and in our tests on other compounds of early transition metals HSE06 was usually wider than the measured gap, mostly an edge of absorption, by 0.4 to 1.0 eV.", "The remaining notes are on the crystal's structure and ground state.", "A U works against bonds between atoms of Mo or W, and favours moments in their place. There are such bonds in this crystal, whose energy above the hull may therefore be much too high, unless the competing phases have them too.", "In our tests on five chlorides and bromides, the gap in r²SCAN with a U was up to 1.5 eV too narrow.", "With spin–orbit coupling a gap in r²SCAN+U+rVV10 is usually too narrow, so it needn't be nearer the real one than the gap without."], "caution": "Some of these results are doubtful; see the notes after them.", "values": {"refractive_index_at_long_wavelengths": 2.18, "electronic_permittivity": 4.76, "refractive_index_at_589_nm": 2.29, "refractive_index_at_589_nm_by_polarisation": {"across c": 2.3, "along c": 2.27}, "birefringence_at_long_wavelengths": 0.023, "birefringence_at_589_nm": 0.028, "abbe_number": 15, "onset_of_direct_absorption_at_1_per_μm_eV": 4.23, "onset_above_band_gap_eV": 0.04, "onset_of_direct_absorption_at_10_per_μm_eV": 4.28, "direct_absorption_at_589_nm_per_μm": 0, "efficiency_of_an_ideal_solar_cell_0.5_μm_thick_by_direct_absorption_percent": 0.0}, "structure": {"cell": {"a": 10.037, "c": 14.723}, "sites": [["Cs", "2b", 0, 0, 0], ["Cs", "2c", "1/3", "2/3", 0.25], ["W", "12i", 0.1824, 0.517, 0.6778], ["Br", "12i", 0.0426, 0.3522, 0.0836], ["Cl", "4f", "1/3", "2/3", 0.5421], ["Cl", "12i", 0.0454, 0.3734, 0.8212]], "relaxed_in": "r²SCAN+U+rVV10 (U = 3 eV on W)", "starting_structure": "a measured one from the Crystallography Open Database"}, "ground_state": {"method": "r²SCAN+U+rVV10", "program": "dft", "energy_above_hull_meV_per_atom": 239, "magnetic_order": "none"}, "notes_on_the_results": {"notes": ["Every transition is moved up by 0.48 eV, which makes the least direct gap 4.21 eV, as in HSE06. The band gap in HSE06 is 4.19 eV, and without phonons nothing is absorbed between the two.", "The transition across r²SCAN+U+rVV10's least direct gap, at Γ, is weak: its Kane energy 2|p|²/m is 0.12 eV, as a mean over polarisations (0.17 across c and 0.00 along c). That is summed over the 2 transitions within about 0.03 eV of the lowest. The first transition at that point whose mean Kane energy is 1 eV or more lies 0.13 eV higher. But absorption is strong just above that gap, so the transition across the least direct gap doesn't describe the edge.", "The polarisations' onsets lie close together: their spread, from where one reaches 1 per μm to where all do, is 0.03 eV.", "Up to 11 eV, the mean ε₂, smoothed by 0.1 eV, has 5 peaks, of which the lowest in energy and the most prominent are 12 at 4.7 eV, 4.3 at 7.1 eV, 6.9 at 9.0 eV and 5.5 at 10.1 eV.", "Spin–orbit coupling, which is left out, narrows the band gap by 0.13 eV, and may move the onsets by as much.", "The remaining notes are on the crystal's structure and ground state.", "The crystal's relaxation began in space group P31c with 44 atoms in the primitive cell, and ended within 0.03 Å of the higher symmetry of space group P-31c.", "The lowest calculated mixture of competing phases rests on the fitted energy of W, with which that metal's compounds are usually off by 0.1 eV for each of its atoms, and seldom by over 0.3. Alloys and other metal-rich compounds of W are left out in r²SCAN+U+rVV10, and one of them might lower the mixture.", "The ground state's band edges weren't searched for again with spin–orbit coupling, so its gap with that may be too wide."]}, "run_times": {"this_property": ["HSE06 single point with band energies (44 atoms, 3 k-points, bands at 4 k-points): 94 s on 32 vCPUs (AMD EPYC).", "r²SCAN+U+rVV10 single point with independent-particle optics (44 atoms, 48 k-points, 485 bands, k·p interpolation between the k-points): 2.7 min on 16 vCPUs (AMD EPYC).", "r²SCAN+U+rVV10 single point with independent-particle optics (44 atoms, 48 k-points, 1 k-point for the optics, 169 empty bands): 2.0 min on 16 vCPUs (AMD EPYC).", "Together these used 2.1 vCPU-hours."]}}